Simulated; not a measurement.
{"material": "Ni₂B on 6H-SiC(000-1)", "family": "contacts to silicon carbide", "design": {"semiconductor": "6H-SiC", "face": "(000-1)", "contact": "Ni2B"}, "name": "Ni₂B on 6H-SiC(000-1)", "semiconductor": "6H-SiC", "semiconductor_face": "(000-1)", "contact": "Ni2B", "contact_structure": "relaxed from COD 1511265", "contact_space_group": "I4/mcm", "spin": "none, so any magnetic order is left out", "terminating_element": null, "segregated_element": null, "method": "Periodic cells of alternating semiconductor and contact, each with two interfaces and its own orientation of the contact, which takes the strain. The learned potential PET-MAD chose each cell's endings and arrangement. Our DFT code then relaxed all but the semiconductor's middle in r²SCAN (PAW, 480 eV). A barrier joins r²SCAN's Fermi level to the bulk's HSE06 band edges through the electrostatic potential in that middle, with spin–orbit coupling in the valence edge. It is the named face's, and the interface energy is the mean of that face's and the opposite one's. The interface energy is against the bulk semiconductor and the strained contact, whose strain energy is the learned potential's, at the chemical potentials given, which are in the middle of any range that is left free, and against the pure element for any added atoms. That with no reservoir has each cell at the potentials that favour it least, of those that the two crystals allow. A relaxation has settled once its forces are under 0.12 eV/Å and the next step promises under 0.03 eV, or once they are under 0.35 eV/Å and two steps have gained under 0.03 eV.", "check_against_measurements": {"summary": "This method failed its comparison with measurements on such contacts. Against 8 published barriers of cleanly laid or reacted contacts on bare 6H-SiC, it was 0.39 eV off (root mean square), and 0.18 eV too high on average. Seven more, on oxygen-covered 3C-SiC, were 0.71 eV too low. Over all 15, the difference between two contacts was 0.51 eV off, which is worse than the 0.41 eV of predicting none, and had the right sign in only 12 of 23 pairs that differ by 0.2 eV or more. Most compounds, and interface energies, are unchecked. The calculated gaps are 0.11 to 0.14 eV under the measured ones in Hara's thesis (Kyoto University). So these values are this method's, and aren't known to be a real contact's.", "properties": {}}, "notes": ["on this polar face the barrier is rough, as the potential's slope in the semiconductor's middle is followed in a straight line to the face", "every interface is clean and at 0 K; the search lets the outer 3 to 4 Å of each crystal mix, which for a reactive metal can take up most or all of the contact, as that may be only 11 Å thick", "the search is short and can miss the lowest arrangement, and the barriers have no image lowering or band bending", "the k-mesh is shifted to leave out the zone's centre, so states at a band's very edge aren't sampled; a negative barrier means that the Fermi level lies in the band, and its size is rough", "VASP supplied the band edges' small steps from the k-mesh to the true extrema, and the spin–orbit shift", "the search could add or remove outer atoms, so the element that meets the contact needn't be the one that usually ends this face"], "electron_barrier_eV": 1.41, "hole_barrier_eV": 1.5, "hse06_band_gap_eV": 2.91, "interface_energy_J_per_m2": 1.69, "interface_energy_with_no_reservoir_J_per_m2": 2.14, "values_are": "means over the cells", "cells_without_a_result": 0, "barrier_standard_error_eV": 0.26, "barrier_standard_error_is": "from these cells' scatter", "chemical_potentials_against_the_elements_eV": {"Si": -0.36, "C": -0.36, "Ni": -0.22, "B": -0.43}, "cells": [{"contact_face": "(112)", "contact_strains_percent": [1.2, -0.0], "area_angstrom2": 57.4, "formula": "C56B25Ni54Si62", "electron_barrier_eV": 1.67, "hole_barrier_eV": 1.24, "interface_energy_J_per_m2": 1.72, "rough_electron_barrier_at_the_opposite_face_eV": 1.13, "k_mesh": [4, 4, 1], "largest_force_eV_per_angstrom": 0.079, "relaxation_settled": true, "thickest_mixed_layer_angstrom": 0.0, "contact_atoms": 79, "contact_atoms_over_3.6_angstrom_from_the_semiconductors": 49, "structure_from_the_learned_potential": {"lattice_angstrom": [[6.153, 5.329, 0.0], [-7.692, 2.664, 0.0], [-1.53, -0.437, 34.018]], "species": ["Ni", "Ni", "B", "Ni", "B", "B", "B", "Ni", "Ni", "Ni", "Ni", "Ni", "B", "B", "B", "B", "Ni", "Ni", "Ni", "Ni", "Ni", "Ni", "Ni", "Si", "Si", "Si", "Si", "Si", "Si", "Si", "C", "C", "C", "C", "C", "C", "C", "Si", "Si", "Si", "Si", "Si", "Si", "Si", "C", "C", "C", "C", "C", "C", "C", "Si", "Si", "Si", "Si", "Si", "Si", "Si", "C", "C", "C", "C", "C", "C", "C", "Si", "Si", "Si", "Si", "Si", "Si", "Si", "C", "C", "C", "C", "C", "C", "C", "Si", "Si", "Si", "Si", "Si", "Si", "Si", "C", "C", "C", "C", "C", "C", "C", "Si", "Si", "Si", "Si", "Si", "Si", "Si", "C", "C", "C", "C", "C", "C", "C", "Si", "Si", "Si", "Si", "Si", "Si", "Si", "C", "C", "C", "C", "C", "C", "C", "Si", "Si", "Si", "Si", "Si", "Si", "Si", "C", "C", "C", "C", "C", "C", "C", "Si", "Si", "Si", "Si", "Si", "Ni", "Si", "Ni", "Ni", "Ni", "Ni", "Ni", "Ni", "Ni", "B", "Ni", "Ni", "B", "B", "Ni", "B", "B", "Ni", "Ni", "Ni", "Ni", "B", "B", "B", "B", "Ni", "Ni", "Ni", "Ni", "Ni", "Ni", "Ni", "Ni", "B", "B", "B", "B", "Ni", "Ni", "Ni", "Ni", "Ni", "Ni", "Ni", "Ni", "B", "B", "B", "B", "Ni", "Ni", "Ni", "Ni", "Ni", "Ni", "Ni", "Ni"], "cartesian_positions_angstrom": [[-2.946, 6.205, -14.558], [-0.599, 0.476, -14.543], [-2.319, 1.688, -14.497], [-4.452, 1.804, -14.504], [2.611, 3.673, -14.387], [-6.197, 3.036, -14.425], [-1.167, 5.002, -14.453], [0.92, 4.892, -14.433], [-2.716, 3.668, -14.01], [1.103, 2.403, -13.57], [3.218, 5.376, -13.322], [-0.516, 6.659, -13.229], [0.454, 0.631, -12.794], [-2.188, 5.366, -12.813], [-3.301, 2.0, -12.786], [1.674, 4.151, -12.663], [-4.309, 5.541, -12.631], [-5.14, 3.212, -12.629], [-1.158, 1.863, -12.58], [-0.5, 4.209, -12.572], [5.136, 4.637, -12.403], [1.419, 6.075, -11.946], [-2.869, 3.68, -11.75], [-0.038, 7.137, -10.502], [-0.084, 1.768, -10.485], [-4.646, 4.456, -10.46], [1.547, 4.387, -10.411], [-3.047, 1.767, -10.393], [4.613, 4.427, -10.331], [-1.445, 4.486, -10.31], [-6.2, 3.573, -9.845], [1.53, 6.224, -9.818], [3.071, 3.544, -9.748], [0.032, 3.524, -9.742], [-3.075, 3.561, -9.742], [-1.511, 6.24, -9.73], [-1.562, 0.877, -9.719], [-6.167, 3.556, -7.913], [1.534, 6.218, -7.903], [-3.072, 3.561, -7.87], [3.072, 3.548, -7.856], [0.012, 3.54, -7.851], [-1.524, 6.227, -7.85], [-1.545, 0.893, -7.845], [-4.622, 2.667, -7.283], [0.012, 5.326, -7.253], [3.064, 5.33, -7.253], [1.543, 2.651, -7.246], [-3.072, 5.335, -7.249], [0.002, 0.008, -7.245], [-1.539, 2.671, -7.24], [-4.618, 2.665, -5.366], [-3.075, 5.331, -5.349], [-1.538, 2.668, -5.346], [0.007, 5.33, -5.352], [0.004, 0.004, -5.349], [1.542, 2.659, -5.349], [3.072, 5.332, -5.352], [-6.15, 3.55, -4.721], [3.077, 3.554, -4.723], [-3.08, 3.553, -4.726], [-1.534, 6.217, -4.724], [-1.539, 0.888, -4.723], [0.004, 3.552, -4.722], [1.539, 6.221, -4.723], [-6.153, 3.553, -2.831], [3.077, 3.553, -2.831], [-3.077, 3.553, -2.831], [-1.538, 6.217, -2.831], [-1.538, 0.888, -2.831], [0.0, 3.553, -2.831], [1.538, 6.217, -2.831], [0.0, 1.776, -2.204], [1.538, 4.441, -2.204], [-4.615, 4.441, -2.204], [4.615, 4.441, -2.204], [-3.077, 1.776, -2.204], [-1.538, 4.441, -2.204], [0.0, 7.105, -2.204], [0.0, 1.776, -0.317], [1.538, 4.441, -0.317], [-4.615, 4.441, -0.317], [4.615, 4.441, -0.317], [-3.077, 1.776, -0.317], [-1.538, 4.441, -0.317], [0.0, 7.105, -0.317], [-4.615, 2.664, 0.307], [-3.077, 5.329, 0.307], [-1.538, 2.664, 0.307], [0.0, 5.329, 0.307], [0.0, 0.0, 0.307], [1.538, 2.664, 0.307], [3.077, 5.329, 0.307], [-4.615, 2.664, 2.2], [-3.077, 5.329, 2.2], [-1.538, 2.664, 2.2], [0.0, 5.329, 2.2], [0.0, 0.0, 2.2], [1.538, 2.664, 2.2], [3.077, 5.329, 2.2], [0.0, 1.776, 2.831], [1.538, 4.441, 2.831], [-4.615, 4.441, 2.831], [4.615, 4.441, 2.831], [-3.077, 1.776, 2.831], [-1.538, 4.441, 2.831], [0.0, 7.105, 2.831], [0.01, 1.776, 4.723], [1.534, 4.455, 4.723], [-4.623, 4.431, 4.712], [4.631, 4.427, 4.702], [-3.085, 1.766, 4.724], [-1.539, 4.442, 4.731], [0.006, 7.106, 4.743], [-6.15, 3.552, 5.378], [3.076, 3.552, 5.289], [-3.089, 3.542, 5.338], [-1.524, 6.216, 5.37], [-1.535, 0.872, 5.29], [0.006, 3.56, 5.361], [1.534, 6.22, 5.418], [3.08, 3.552, 7.145], [-1.514, 0.835, 7.152], [-3.089, 3.54, 7.224], [0.006, 3.552, 7.26], [-1.523, 6.254, 7.297], [-6.177, 3.544, 7.306], [1.536, 6.213, 7.369], [-1.55, 2.614, 7.732], [-3.078, 5.333, 7.751], [1.573, 2.684, 7.837], [3.108, 5.296, 7.827], [-0.023, 0.025, 7.901], [-4.619, 2.693, 7.972], [-0.025, 5.308, 7.992], [-1.448, 2.178, 9.512], [-3.32, 5.443, 9.587], [1.912, 2.752, 9.702], [3.512, 5.115, 9.687], [-4.55, 3.006, 9.896], [-0.374, 0.236, 9.929], [-0.177, 5.144, 9.937], [-2.416, 3.79, 10.758], [0.043, 3.016, 10.819], [-3.146, 1.58, 10.935], [-1.881, 6.083, 11.156], [1.824, 4.725, 11.163], [0.458, 6.854, 11.414], [-6.036, 3.921, 11.471], [-1.291, 7.832, 12.04], [4.375, 5.244, 12.186], [-4.208, 5.624, 12.324], [-1.936, 2.726, 12.402], [1.36, 3.102, 12.443], [-0.391, 4.505, 12.54], [2.102, 6.288, 12.527], [-2.472, 4.57, 12.601], [-3.986, 3.06, 12.804], [-0.26, 1.815, 12.945], [-1.938, 6.241, 13.553], [1.886, 4.719, 13.607], [1.493, 6.793, 14.174], [5.348, 5.513, 14.104], [0.339, 3.486, 14.206], [-3.517, 4.864, 14.14], [2.069, 2.222, 14.144], [-1.788, 3.596, 14.263], [-2.547, 1.344, 13.989], [-6.332, 2.611, 13.829], [3.822, 4.207, 14.749], [-0.06, 5.505, 14.796], [-0.262, 1.845, 15.351], [-4.115, 3.185, 15.275], [-0.658, 3.864, 16.012], [-4.485, 5.18, 15.913], [4.357, 5.872, 15.902], [0.533, 7.195, 15.837], [-1.534, 7.356, 15.852], [2.271, 5.971, 15.923], [1.459, 3.725, 15.958], [-2.39, 5.122, 15.973], [-6.028, 3.846, 16.562], [-2.219, 2.543, 16.555], [3.721, 4.209, 17.117], [-0.143, 5.575, 17.164], [3.321, 6.227, 17.724], [-0.54, 7.558, 17.743], [2.168, 2.864, 17.704], [-1.677, 4.223, 17.759], [-3.772, 4.312, 17.725], [0.058, 3.013, 17.774], [-0.708, 0.748, 17.698], [-4.567, 2.082, 17.71], [-2.088, 6.227, 18.369], [1.778, 4.87, 18.315], [-6.251, 3.932, 18.976], [-2.232, 2.543, 18.948]]}, "structure_relaxed_in_r2scan": {"lattice_angstrom": [[6.153, 5.329, 0.0], [-7.692, 2.664, 0.0], [-1.525, -0.463, 33.992]], "species": ["Ni", "Ni", "B", "Ni", "B", "B", "B", "Ni", "Ni", "Ni", "Ni", "Ni", "B", "B", "B", "B", "Ni", "Ni", "Ni", "Ni", "Ni", "Ni", "Ni", "Si", "Si", "Si", "Si", "Si", "Si", "Si", "C", "C", "C", "C", "C", "C", "C", "Si", "Si", "Si", "Si", "Si", "Si", "Si", "C", "C", "C", "C", "C", "C", "C", "Si", "Si", "Si", "Si", "Si", "Si", "Si", "C", "C", "C", "C", "C", "C", "C", "Si", "Si", "Si", "Si", "Si", "Si", "Si", "C", "C", "C", "C", "C", "C", "C", "Si", "Si", "Si", "Si", "Si", "Si", "Si", "C", "C", "C", "C", "C", "C", "C", "Si", "Si", "Si", "Si", "Si", "Si", "Si", "C", "C", "C", "C", "C", "C", "C", "Si", "Si", "Si", "Si", "Si", "Si", "Si", "C", "C", "C", "C", "C", "C", "C", "Si", "Si", "Si", "Si", "Si", "Si", "Si", "C", "C", "C", "C", "C", "C", "C", "Si", "Si", "Si", "Si", "Si", "Ni", "Si", "Ni", "Ni", "Ni", "Ni", "Ni", "Ni", "Ni", "B", "Ni", "Ni", "B", "B", "Ni", "B", "B", "Ni", "Ni", "Ni", "Ni", "B", "B", "B", "B", "Ni", "Ni", "Ni", "Ni", "Ni", "Ni", "Ni", "Ni", "B", "B", "B", "B", "Ni", "Ni", "Ni", "Ni", "Ni", "Ni", "Ni", "Ni", "B", "B", "B", "B", "Ni", "Ni", "Ni", "Ni", "Ni", "Ni", "Ni", "Ni"], "cartesian_positions_angstrom": [[-2.942, 6.218, -14.555], [-0.598, 0.491, -14.531], [-2.319, 1.694, -14.484], [-4.451, 1.797, -14.5], [2.626, 3.686, -14.39], [-6.192, 3.036, -14.438], [-1.164, 5.017, -14.469], [0.918, 4.893, -14.423], [-2.714, 3.69, -13.994], [1.1, 2.425, -13.563], [3.208, 5.387, -13.318], [-0.508, 6.671, -13.236], [0.468, 0.647, -12.785], [-2.198, 5.374, -12.808], [-3.289, 2.001, -12.807], [1.686, 4.155, -12.657], [-4.306, 5.535, -12.621], [-5.131, 3.231, -12.663], [-1.153, 1.872, -12.571], [-0.523, 4.227, -12.579], [5.147, 4.645, -12.409], [1.434, 6.082, -11.913], [-2.88, 3.659, -11.729], [-0.055, 7.137, -10.502], [-0.092, 1.768, -10.491], [-4.65, 4.451, -10.456], [1.542, 4.374, -10.408], [-3.044, 1.759, -10.386], [4.609, 4.419, -10.346], [-1.432, 4.481, -10.327], [-6.204, 3.57, -9.838], [1.524, 6.22, -9.816], [3.07, 3.54, -9.742], [0.032, 3.515, -9.728], [-3.075, 3.56, -9.743], [-1.517, 6.228, -9.724], [-1.563, 0.868, -9.714], [-6.169, 3.554, -7.914], [1.531, 6.215, -7.903], [-3.071, 3.559, -7.877], [3.072, 3.546, -7.858], [0.013, 3.536, -7.848], [-1.525, 6.221, -7.853], [-1.548, 0.889, -7.847], [-4.621, 2.664, -7.285], [0.01, 5.323, -7.247], [3.062, 5.329, -7.247], [1.544, 2.649, -7.237], [-3.073, 5.331, -7.246], [0.0, 0.004, -7.243], [-1.54, 2.668, -7.236], [-4.618, 2.663, -5.368], [-3.076, 5.329, -5.351], [-1.54, 2.666, -5.346], [0.006, 5.328, -5.35], [0.002, 0.002, -5.35], [1.541, 2.656, -5.347], [3.07, 5.329, -5.351], [-6.151, 3.548, -4.72], [3.077, 3.552, -4.721], [-3.081, 3.552, -4.725], [-1.536, 6.216, -4.723], [-1.54, 0.887, -4.722], [0.002, 3.551, -4.72], [1.538, 6.221, -4.722], [-6.153, 3.553, -2.831], [3.077, 3.553, -2.831], [-3.077, 3.553, -2.831], [-1.538, 6.217, -2.831], [-1.538, 0.888, -2.831], [0.0, 3.553, -2.831], [1.538, 6.217, -2.831], [0.0, 1.776, -2.204], [1.538, 4.441, -2.204], [-4.615, 4.441, -2.204], [4.615, 4.441, -2.204], [-3.077, 1.776, -2.204], [-1.538, 4.441, -2.204], [0.0, 7.105, -2.204], [0.0, 1.776, -0.317], [1.538, 4.441, -0.317], [-4.615, 4.441, -0.317], [4.615, 4.441, -0.317], [-3.077, 1.776, -0.317], [-1.538, 4.441, -0.317], [0.0, 7.105, -0.317], [-4.615, 2.664, 0.307], [-3.077, 5.329, 0.307], [-1.538, 2.664, 0.307], [0.0, 5.329, 0.307], [0.0, 0.0, 0.307], [1.538, 2.664, 0.307], [3.077, 5.329, 0.307], [-4.615, 2.664, 2.2], [-3.077, 5.329, 2.2], [-1.538, 2.664, 2.2], [0.0, 5.329, 2.2], [0.0, 0.0, 2.2], [1.538, 2.664, 2.2], [3.077, 5.329, 2.2], [0.0, 1.776, 2.831], [1.538, 4.441, 2.831], [-4.615, 4.441, 2.831], [4.615, 4.441, 2.831], [-3.077, 1.776, 2.831], [-1.538, 4.441, 2.831], [0.0, 7.105, 2.831], [0.006, 1.779, 4.724], [1.532, 4.457, 4.724], [-4.624, 4.435, 4.713], [4.629, 4.434, 4.702], [-3.088, 1.771, 4.725], [-1.539, 4.446, 4.734], [0.004, 7.11, 4.742], [-6.153, 3.555, 5.373], [3.075, 3.558, 5.287], [-3.09, 3.548, 5.336], [-1.525, 6.223, 5.369], [-1.539, 0.875, 5.29], [0.004, 3.563, 5.358], [1.531, 6.224, 5.414], [3.081, 3.559, 7.137], [-1.517, 0.847, 7.149], [-3.09, 3.547, 7.22], [0.005, 3.557, 7.258], [-1.524, 6.258, 7.293], [-6.174, 3.554, 7.297], [1.529, 6.219, 7.364], [-1.552, 2.62, 7.728], [-3.081, 5.342, 7.749], [1.576, 2.69, 7.835], [3.105, 5.304, 7.821], [-0.025, 0.038, 7.9], [-4.619, 2.701, 7.972], [-0.029, 5.309, 7.994], [-1.444, 2.205, 9.5], [-3.3, 5.467, 9.578], [1.895, 2.762, 9.693], [3.501, 5.109, 9.673], [-4.537, 3.018, 9.888], [-0.378, 0.234, 9.936], [-0.159, 5.144, 9.925], [-2.418, 3.806, 10.756], [0.037, 3.016, 10.818], [-3.123, 1.594, 10.948], [-1.855, 6.083, 11.162], [1.827, 4.729, 11.169], [0.482, 6.862, 11.412], [-6.029, 3.923, 11.465], [-1.283, 7.832, 12.057], [4.383, 5.255, 12.182], [-4.192, 5.63, 12.334], [-1.928, 2.721, 12.39], [1.366, 3.112, 12.433], [-0.388, 4.5, 12.532], [2.111, 6.28, 12.526], [-2.47, 4.583, 12.594], [-3.969, 3.053, 12.81], [-0.253, 1.82, 12.943], [-1.924, 6.229, 13.557], [1.885, 4.731, 13.613], [1.5, 6.801, 14.179], [5.361, 5.501, 14.09], [0.348, 3.474, 14.201], [-3.506, 4.858, 14.139], [2.077, 2.223, 14.127], [-1.783, 3.58, 14.245], [-2.547, 1.316, 14.008], [-6.335, 2.615, 13.855], [3.827, 4.188, 14.735], [-0.053, 5.497, 14.796], [-0.264, 1.83, 15.336], [-4.12, 3.178, 15.268], [-0.655, 3.846, 16.0], [-4.498, 5.18, 15.903], [4.349, 5.862, 15.899], [0.516, 7.196, 15.855], [-1.554, 7.341, 15.853], [2.252, 5.972, 15.918], [1.452, 3.713, 15.951], [-2.388, 5.104, 15.955], [-6.038, 3.837, 16.554], [-2.221, 2.527, 16.539], [3.714, 4.209, 17.093], [-0.133, 5.561, 17.151], [3.323, 6.219, 17.709], [-0.538, 7.544, 17.736], [2.16, 2.855, 17.702], [-1.678, 4.204, 17.739], [-3.779, 4.31, 17.7], [0.052, 2.991, 17.761], [-0.712, 0.729, 17.692], [-4.565, 2.081, 17.712], [-2.088, 6.205, 18.354], [1.777, 4.857, 18.312], [-6.244, 3.915, 18.962], [-2.233, 2.531, 18.932]]}}, {"contact_face": "(110)", "contact_strains_percent": [1.2, -3.4], "area_angstrom2": 57.4, "formula": "C56B32Ni69Si63", "electron_barrier_eV": 1.14, "hole_barrier_eV": 1.77, "interface_energy_J_per_m2": 1.65, "rough_electron_barrier_at_the_opposite_face_eV": 0.59, "k_mesh": [4, 4, 1], "largest_force_eV_per_angstrom": 0.057, "relaxation_settled": true, "thickest_mixed_layer_angstrom": 0.0, "contact_atoms": 101, "contact_atoms_over_3.6_angstrom_from_the_semiconductors": 64, "structure_from_the_learned_potential": {"lattice_angstrom": [[6.153, 5.329, 0.0], [-7.692, 2.664, 0.0], [-1.686, -2.274, 37.108]], "species": ["Ni", "Ni", "Ni", "Ni", "B", "B", "B", "B", "B", "B", "B", "B", "Ni", "Ni", "Ni", "Ni", "Ni", "Ni", "Ni", "Ni", "Ni", "Ni", "Si", "Si", "Si", "Si", "Si", "Si", "Si", "C", "C", "C", "C", "C", "C", "C", "Si", "Si", "Si", "Si", "Si", "Si", "Si", "C", "C", "C", "C", "C", "C", "C", "Si", "Si", "Si", "Si", "Si", "Si", "Si", "C", "C", "C", "C", "C", "C", "C", "Si", "Si", "Si", "Si", "Si", "Si", "Si", "C", "C", "C", "C", "C", "C", "C", "Si", "Si", "Si", "Si", "Si", "Si", "Si", "C", "C", "C", "C", "C", "C", "C", "Si", "Si", "Si", "Si", "Si", "Si", "Si", "C", "C", "C", "C", "C", "C", "C", "Si", "Si", "Si", "Si", "Si", "Si", "Si", "C", "C", "C", "C", "C", "C", "C", "Si", "Si", "Si", "Si", "Si", "Si", "Si", "C", "C", "C", "C", "C", "C", "C", "Si", "Si", "Si", "Si", "Si", "Si", "Si", "Ni", "Ni", "Ni", "Ni", "Ni", "Ni", "Ni", "Ni", "Ni", "Ni", "Ni", "B", "B", "B", "B", "B", "B", "B", "B", "Ni", "Ni", "Ni", "Ni", "Ni", "Ni", "Ni", "Ni", "Ni", "Ni", "Ni", "Ni", "Ni", "Ni", "Ni", "Ni", "B", "B", "B", "B", "B", "B", "B", "B", "Ni", "Ni", "Ni", "Ni", "Ni", "Ni", "Ni", "Ni", "Ni", "Ni", "Ni", "Ni", "Ni", "Ni", "Ni", "Ni", "B", "B", "B", "B", "B", "B", "B", "B", "Ni", "Ni", "Ni", "Ni", "Ni", "Ni", "Ni", "Ni", "Ni", "Ni", "Ni", "Ni"], "cartesian_positions_angstrom": [[-0.831, 3.589, -14.273], [2.264, 6.191, -14.262], [-4.636, 4.85, -14.217], [-1.572, 7.57, -14.212], [-1.184, 5.535, -13.753], [-2.703, 4.241, -13.746], [2.667, 4.251, -13.701], [4.147, 5.541, -13.697], [-0.404, 1.616, -13.628], [1.135, 2.89, -13.631], [0.286, 6.826, -13.626], [-4.27, 2.866, -13.61], [-2.357, 2.166, -12.996], [-3.164, 6.281, -12.946], [0.796, 4.867, -12.927], [-6.192, 3.553, -12.862], [-0.145, 2.914, -11.998], [2.365, 3.144, -11.995], [-4.695, 1.67, -11.974], [-0.925, 0.551, -11.947], [-1.028, 6.349, -11.941], [-3.458, 3.922, -11.932], [-2.96, 1.82, -10.516], [1.444, 4.507, -10.497], [4.602, 4.312, -10.496], [-1.533, 4.447, -10.469], [-4.716, 4.44, -10.256], [0.045, 7.196, -10.244], [0.054, 1.705, -10.232], [1.6, 6.254, -9.818], [-1.532, 0.818, -9.808], [3.016, 3.581, -9.808], [-3.068, 3.574, -9.794], [-0.026, 3.556, -9.787], [-1.522, 6.205, -9.782], [-6.154, 3.557, -9.567], [1.565, 6.231, -7.892], [-1.54, 0.86, -7.89], [3.054, 3.566, -7.888], [-3.073, 3.56, -7.887], [-0.008, 3.556, -7.876], [-1.534, 6.214, -7.879], [-6.153, 3.554, -7.737], [-1.541, 2.653, -7.282], [0.012, 5.337, -7.28], [-3.084, 5.336, -7.282], [3.077, 5.329, -7.263], [-4.593, 2.661, -7.232], [1.531, 2.687, -7.228], [-1.553, 7.98, -7.228], [-4.601, 2.659, -5.336], [-3.077, 5.33, -5.361], [-1.538, 2.663, -5.361], [0.004, 5.332, -5.36], [-0.01, -0.006, -5.334], [1.539, 2.678, -5.334], [3.078, 5.33, -5.353], [-6.152, 3.553, -4.728], [3.082, 3.556, -4.725], [-3.07, 3.556, -4.728], [-1.538, 6.212, -4.728], [-1.542, 0.891, -4.724], [-0.005, 3.557, -4.728], [1.54, 6.213, -4.724], [-6.153, 3.553, -2.831], [3.077, 3.553, -2.831], [-3.077, 3.553, -2.831], [-1.538, 6.217, -2.831], [-1.538, 0.888, -2.831], [0.0, 3.553, -2.831], [1.538, 6.217, -2.831], [0.0, 1.776, -2.204], [1.538, 4.441, -2.204], [-4.615, 4.441, -2.204], [4.615, 4.441, -2.204], [-3.077, 1.776, -2.204], [-1.538, 4.441, -2.204], [0.0, 7.105, -2.204], [0.0, 1.776, -0.317], [1.538, 4.441, -0.317], [-4.615, 4.441, -0.317], [4.615, 4.441, -0.317], [-3.077, 1.776, -0.317], [-1.538, 4.441, -0.317], [0.0, 7.105, -0.317], [-4.615, 2.664, 0.307], [-3.077, 5.329, 0.307], [-1.538, 2.664, 0.307], [0.0, 5.329, 0.307], [0.0, 0.0, 0.307], [1.538, 2.664, 0.307], [3.077, 5.329, 0.307], [-4.615, 2.664, 2.2], [-3.077, 5.329, 2.2], [-1.538, 2.664, 2.2], [0.0, 5.329, 2.2], [0.0, 0.0, 2.2], [1.538, 2.664, 2.2], [3.077, 5.329, 2.2], [0.0, 1.776, 2.831], [1.538, 4.441, 2.831], [-4.615, 4.441, 2.831], [4.615, 4.441, 2.831], [-3.077, 1.776, 2.831], [-1.538, 4.441, 2.831], [0.0, 7.105, 2.831], [-0.008, 1.771, 4.726], [1.529, 4.442, 4.719], [-4.604, 4.441, 4.721], [4.613, 4.45, 4.708], [-3.077, 1.77, 4.735], [-1.536, 4.43, 4.71], [0.006, 7.106, 4.701], [-6.149, 3.551, 5.324], [3.074, 3.568, 5.329], [-3.06, 3.541, 5.375], [-1.534, 6.216, 5.287], [-1.549, 0.882, 5.397], [-0.004, 3.543, 5.363], [1.529, 6.217, 5.37], [-1.535, 6.216, 7.138], [-6.149, 3.555, 7.196], [3.068, 3.578, 7.202], [0.009, 3.532, 7.262], [1.502, 6.226, 7.272], [-3.038, 3.541, 7.282], [-1.55, 0.869, 7.322], [-3.075, 5.357, 7.76], [1.576, 2.658, 7.817], [-1.509, 7.962, 7.816], [-4.616, 2.692, 7.86], [-0.053, 5.313, 7.843], [3.004, 5.33, 7.95], [-1.486, 2.632, 7.984], [-2.905, 5.635, 9.585], [1.92, 2.529, 9.67], [-1.445, 7.591, 9.683], [-4.711, 3.02, 9.727], [-0.398, 5.318, 9.724], [2.704, 5.354, 9.885], [-1.215, 2.508, 9.942], [0.655, 3.802, 10.93], [0.692, 1.22, 11.047], [0.428, 6.913, 11.062], [-3.259, 2.078, 11.095], [-2.168, 4.264, 11.096], [4.596, 5.7, 11.099], [3.383, 3.568, 11.123], [-4.774, 3.947, 12.096], [2.071, 5.326, 12.209], [-1.72, 6.555, 12.206], [-0.95, 2.578, 12.33], [-4.447, 1.94, 12.856], [-2.879, 3.275, 12.865], [4.036, 4.601, 12.881], [-0.535, 0.608, 12.902], [0.172, 5.924, 12.921], [1.008, 2.0, 12.931], [2.463, 3.282, 12.934], [-1.301, 4.619, 12.94], [-6.334, 2.639, 13.418], [-3.283, 5.259, 13.422], [-2.507, 1.246, 13.472], [0.593, 3.965, 13.492], [2.136, 2.163, 14.655], [-1.724, 3.491, 14.657], [5.204, 4.825, 14.627], [1.352, 6.165, 14.646], [-0.184, 1.725, 14.661], [-4.036, 3.059, 14.599], [2.888, 4.403, 14.652], [-0.966, 5.728, 14.666], [-6.339, 2.61, 15.793], [-2.493, 1.281, 15.808], [-3.261, 5.277, 15.795], [0.584, 3.943, 15.831], [-0.573, 0.607, 16.405], [-4.418, 1.954, 16.393], [2.513, 3.284, 16.411], [-1.347, 4.605, 16.411], [0.965, 1.94, 16.413], [-2.889, 3.277, 16.396], [4.049, 4.611, 16.405], [0.202, 5.947, 16.409], [-0.958, 2.608, 17.0], [-4.801, 3.945, 16.989], [2.125, 5.281, 16.997], [-1.724, 6.61, 16.998], [0.587, 0.831, 18.171], [-3.262, 2.166, 18.159], [3.664, 3.497, 18.17], [-0.186, 4.831, 18.17], [4.429, 5.722, 18.169], [0.58, 7.056, 18.166], [1.353, 3.057, 18.17], [-2.497, 4.393, 18.166], [-1.726, 6.609, 19.348], [2.121, 5.273, 19.336], [-4.798, 3.941, 19.336], [-0.952, 2.611, 19.336], [4.049, 4.609, 19.941], [0.183, 5.94, 19.938], [0.965, 1.941, 19.927], [-2.872, 3.281, 19.914], [-0.572, 0.605, 19.94], [-4.425, 1.934, 19.918], [2.512, 3.283, 19.929], [-1.338, 4.622, 19.935], [-2.492, 1.276, 20.506], [-6.341, 2.61, 20.536], [0.583, 3.945, 20.514], [-3.262, 5.279, 20.538], [5.206, 4.828, 21.733], [1.35, 6.15, 21.682], [2.131, 2.162, 21.674], [-1.712, 3.488, 21.67], [2.891, 4.397, 21.701], [-0.962, 5.717, 21.746], [-0.188, 1.724, 21.692], [-4.041, 3.066, 21.661]]}, "structure_relaxed_in_r2scan": {"lattice_angstrom": [[6.153, 5.329, 0.0], [-7.692, 2.664, 0.0], [-1.68, -2.262, 37.083]], "species": ["Ni", "Ni", "Ni", "Ni", "B", "B", "B", "B", "B", "B", "B", "B", "Ni", "Ni", "Ni", "Ni", "Ni", "Ni", "Ni", "Ni", "Ni", "Ni", "Si", "Si", "Si", "Si", "Si", "Si", "Si", "C", "C", "C", "C", "C", "C", "C", "Si", "Si", "Si", "Si", "Si", "Si", "Si", "C", "C", "C", "C", "C", "C", "C", "Si", "Si", "Si", "Si", "Si", "Si", "Si", "C", "C", "C", "C", "C", "C", "C", "Si", "Si", "Si", "Si", "Si", "Si", "Si", "C", "C", "C", "C", "C", "C", "C", "Si", "Si", "Si", "Si", "Si", "Si", "Si", "C", "C", "C", "C", "C", "C", "C", "Si", "Si", "Si", "Si", "Si", "Si", "Si", "C", "C", "C", "C", "C", "C", "C", "Si", "Si", "Si", "Si", "Si", "Si", "Si", "C", "C", "C", "C", "C", "C", "C", "Si", "Si", "Si", "Si", "Si", "Si", "Si", "C", "C", "C", "C", "C", "C", "C", "Si", "Si", "Si", "Si", "Si", "Si", "Si", "Ni", "Ni", "Ni", "Ni", "Ni", "Ni", "Ni", "Ni", "Ni", "Ni", "Ni", "B", "B", "B", "B", "B", "B", "B", "B", "Ni", "Ni", "Ni", "Ni", "Ni", "Ni", "Ni", "Ni", "Ni", "Ni", "Ni", "Ni", "Ni", "Ni", "Ni", "Ni", "B", "B", "B", "B", "B", "B", "B", "B", "Ni", "Ni", "Ni", "Ni", "Ni", "Ni", "Ni", "Ni", "Ni", "Ni", "Ni", "Ni", "Ni", "Ni", "Ni", "Ni", "B", "B", "B", "B", "B", "B", "B", "B", "Ni", "Ni", "Ni", "Ni", "Ni", "Ni", "Ni", "Ni", "Ni", "Ni", "Ni", "Ni"], "cartesian_positions_angstrom": [[-0.835, 3.565, -14.261], [2.274, 6.175, -14.259], [-4.64, 4.836, -14.232], [-1.564, 7.547, -14.223], [-1.206, 5.514, -13.755], [-2.712, 4.224, -13.748], [2.68, 4.238, -13.723], [4.173, 5.534, -13.716], [-0.425, 1.558, -13.652], [1.146, 2.857, -13.657], [0.287, 6.805, -13.637], [-4.263, 2.867, -13.623], [-2.366, 2.161, -12.987], [-3.157, 6.268, -12.937], [0.794, 4.842, -12.944], [-6.189, 3.53, -12.847], [-0.124, 2.866, -12.033], [2.359, 3.147, -12.032], [-4.683, 1.645, -11.987], [-0.962, 0.533, -11.953], [-1.009, 6.34, -11.95], [-3.482, 3.916, -11.932], [-2.956, 1.835, -10.525], [1.44, 4.497, -10.517], [4.605, 4.308, -10.493], [-1.535, 4.458, -10.46], [-4.73, 4.455, -10.263], [0.049, 7.212, -10.261], [0.061, 1.695, -10.253], [1.6, 6.25, -9.821], [-1.534, 0.829, -9.798], [3.022, 3.588, -9.781], [-3.072, 3.583, -9.788], [-0.031, 3.553, -9.787], [-1.518, 6.213, -9.77], [-6.152, 3.56, -9.551], [1.568, 6.235, -7.905], [-1.54, 0.861, -7.895], [3.053, 3.573, -7.883], [-3.078, 3.567, -7.892], [-0.013, 3.554, -7.885], [-1.529, 6.217, -7.879], [-6.153, 3.557, -7.735], [-1.545, 2.656, -7.277], [0.016, 5.336, -7.277], [-3.084, 5.341, -7.272], [3.076, 5.335, -7.25], [-4.594, 2.663, -7.226], [1.528, 2.688, -7.22], [-1.551, 7.982, -7.22], [-4.602, 2.66, -5.339], [-3.078, 5.332, -5.361], [-1.54, 2.663, -5.364], [0.006, 5.332, -5.363], [-0.011, -0.006, -5.336], [1.536, 2.68, -5.336], [3.077, 5.332, -5.352], [-6.152, 3.554, -4.724], [3.081, 3.557, -4.72], [-3.072, 3.557, -4.724], [-1.537, 6.212, -4.724], [-1.542, 0.892, -4.719], [-0.006, 3.558, -4.724], [1.539, 6.215, -4.719], [-6.153, 3.553, -2.831], [3.077, 3.553, -2.831], [-3.077, 3.553, -2.831], [-1.538, 6.217, -2.831], [-1.538, 0.888, -2.831], [0.0, 3.553, -2.831], [1.538, 6.217, -2.831], [0.0, 1.776, -2.204], [1.538, 4.441, -2.204], [-4.615, 4.441, -2.204], [4.615, 4.441, -2.204], [-3.077, 1.776, -2.204], [-1.538, 4.441, -2.204], [0.0, 7.105, -2.204], [0.0, 1.776, -0.317], [1.538, 4.441, -0.317], [-4.615, 4.441, -0.317], [4.615, 4.441, -0.317], [-3.077, 1.776, -0.317], [-1.538, 4.441, -0.317], [0.0, 7.105, -0.317], [-4.615, 2.664, 0.307], [-3.077, 5.329, 0.307], [-1.538, 2.664, 0.307], [0.0, 5.329, 0.307], [0.0, 0.0, 0.307], [1.538, 2.664, 0.307], [3.077, 5.329, 0.307], [-4.615, 2.664, 2.2], [-3.077, 5.329, 2.2], [-1.538, 2.664, 2.2], [0.0, 5.329, 2.2], [0.0, 0.0, 2.2], [1.538, 2.664, 2.2], [3.077, 5.329, 2.2], [0.0, 1.776, 2.831], [1.538, 4.441, 2.831], [-4.615, 4.441, 2.831], [4.615, 4.441, 2.831], [-3.077, 1.776, 2.831], [-1.538, 4.441, 2.831], [0.0, 7.105, 2.831], [-0.012, 1.778, 4.73], [1.524, 4.453, 4.725], [-4.609, 4.449, 4.727], [4.608, 4.457, 4.71], [-3.082, 1.777, 4.74], [-1.541, 4.435, 4.715], [0.003, 7.114, 4.706], [-6.154, 3.56, 5.326], [3.07, 3.578, 5.326], [-3.068, 3.548, 5.378], [-1.54, 6.225, 5.277], [-1.554, 0.889, 5.394], [-0.008, 3.55, 5.357], [1.525, 6.232, 5.377], [-1.544, 6.235, 7.124], [-6.156, 3.576, 7.201], [3.061, 3.595, 7.2], [-0.002, 3.551, 7.257], [1.494, 6.25, 7.292], [-3.054, 3.56, 7.295], [-1.557, 0.888, 7.324], [-3.081, 5.378, 7.749], [1.567, 2.682, 7.81], [-1.517, 7.978, 7.808], [-4.636, 2.73, 7.901], [-0.066, 5.332, 7.824], [2.996, 5.346, 7.958], [-1.492, 2.65, 7.985], [-2.88, 5.649, 9.564], [1.83, 2.638, 9.658], [-1.445, 7.596, 9.668], [-4.766, 3.024, 9.791], [-0.442, 5.338, 9.68], [2.752, 5.359, 9.898], [-1.262, 2.514, 9.942], [0.552, 3.851, 10.935], [0.795, 1.187, 11.015], [0.437, 6.84, 11.074], [-3.26, 2.051, 11.101], [-2.183, 4.268, 11.103], [4.641, 5.713, 11.096], [3.398, 3.533, 11.086], [-4.722, 3.896, 12.113], [2.125, 5.276, 12.218], [-1.719, 6.559, 12.219], [-0.934, 2.543, 12.322], [-4.434, 1.891, 12.873], [-2.832, 3.268, 12.879], [4.038, 4.568, 12.88], [-0.505, 0.591, 12.913], [0.191, 5.884, 12.926], [1.03, 1.959, 12.936], [2.503, 3.247, 12.928], [-1.284, 4.595, 12.93], [-6.31, 2.61, 13.414], [-3.258, 5.24, 13.43], [-2.49, 1.231, 13.466], [0.611, 3.932, 13.477], [2.152, 2.14, 14.655], [-1.703, 3.473, 14.654], [5.217, 4.807, 14.633], [1.37, 6.144, 14.641], [-0.165, 1.702, 14.655], [-4.019, 3.038, 14.604], [2.903, 4.374, 14.651], [-0.948, 5.709, 14.66], [-6.329, 2.594, 15.784], [-2.478, 1.265, 15.807], [-3.246, 5.26, 15.79], [0.596, 3.925, 15.816], [-0.559, 0.594, 16.402], [-4.405, 1.936, 16.39], [2.524, 3.27, 16.408], [-1.33, 4.588, 16.409], [0.972, 1.924, 16.405], [-2.871, 3.263, 16.391], [4.065, 4.596, 16.398], [0.216, 5.93, 16.399], [-0.948, 2.596, 16.995], [-4.792, 3.932, 16.976], [2.136, 5.265, 16.982], [-1.71, 6.59, 16.99], [0.597, 0.819, 18.157], [-3.249, 2.156, 18.148], [3.677, 3.484, 18.154], [-0.174, 4.824, 18.16], [4.434, 5.705, 18.157], [0.586, 7.047, 18.147], [1.357, 3.045, 18.151], [-2.491, 4.381, 18.155], [-1.718, 6.599, 19.34], [2.127, 5.266, 19.317], [-4.791, 3.934, 19.321], [-0.946, 2.603, 19.331], [4.054, 4.599, 19.919], [0.196, 5.937, 19.924], [0.97, 1.933, 19.91], [-2.866, 3.27, 19.9], [-0.564, 0.6, 19.914], [-4.418, 1.926, 19.894], [2.517, 3.277, 19.901], [-1.33, 4.608, 19.915], [-2.491, 1.266, 20.485], [-6.332, 2.602, 20.507], [0.593, 3.941, 20.491], [-3.255, 5.269, 20.512], [5.216, 4.818, 21.71], [1.352, 6.146, 21.671], [2.138, 2.156, 21.645], [-1.706, 3.484, 21.664], [2.902, 4.387, 21.672], [-0.962, 5.711, 21.727], [-0.187, 1.713, 21.681], [-4.035, 3.056, 21.633]]}}], "notes_on_the_results": {"notes": ["the search could add or remove atoms at the chemical potentials given, as if from a reservoir, and the interface energy includes what that gained; had the two crystals been their only source, with pure elements left over, the same cells would give 2.14 J/m², or less if those elements reacted in turn"]}, "run_times": ["structure search with the learned potential PET-MAD, 3 runs (197 to 249 atoms): 701 to 1,214 s each on 16 vCPUs (AMD EPYC, Intel Xeon).", "r²SCAN relaxation in our DFT code, 2 runs (197 to 220 atoms): 97 to 194 s each on 16 vCPUs (AMD EPYC, Intel Xeon).", "r²SCAN single point in our DFT code (197 atoms): 2,102 s on 16 vCPUs (Intel Xeon).", "r²SCAN single point in our DFT code (220 atoms): 464 s on 16 vCPUs (Intel Xeon)."]}